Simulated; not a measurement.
{"formula": "YRuGa", "space_group": "Pnma", "property": "Mössbauer parameters", "of": {"nucleus": "99Ru"}, "method": {"name": "r²SCAN", "program": "dft", "known_error": "In our tests its isomer shifts missed 11 measured ones by 0.06 mm/s on average, of a range of 1.9."}, "notes": ["The parameters are for atoms at rest. Velocities are for the γ ray of 89.4 keV. The coupling is eQVzz, for the excited level's tabulated quadrupole moment Q of +231 mb (Stone, IAEA, INDC(NDS)-0833, 2021).", "The isomer shift is against Ru metal, from the density at the nucleus by a straight line that is fitted to the measured shifts of 11 sites. Four of those are complex ions, which we calculated in salts of our own choice. We haven't compared this nucleus's calculated couplings with measured ones."], "structure": {"cell": {"a": 7.171, "b": 4.477, "c": 7.084}, "sites": [["Y", "4c", 0.0191, 0.25, 0.1962], ["Ru", "4c", 0.3403, 0.25, 0.9358], ["Ga", "4c", 0.1955, 0.25, 0.6041]], "relaxed_in": "r²SCAN", "starting_structure": "a calculated one from the Open Quantum Materials Database"}, "values": {"sites": {"Ru": {"isomer_shift_mm_per_s": -0.27, "quadrupole_coupling_mm_per_s": 0.52, "Vzz_1e21_V_per_m2": 6.7, "asymmetry": 0.09, "Vzz_axis": "at 65° to its shortest bond (to Ga)"}}}, "ground_state": {"method": "r²SCAN", "program": "dft", "energy_above_hull_meV_per_atom": 0, "magnetic_order": "none"}, "notes_on_the_results": {"notes": ["By Löwdin's projections, Ru's d orbitals hold 7.57 electrons, and dxy + dx²−y² − (dxz + dyz)/2 − dz² is −0.08, with z along the axis of Vzz. These counts move charge from anions to cations, so they compare only between sites with like neighbours, and to about 0.03 electron. A positive imbalance makes Vzz more positive, but uneven p orbitals, which aren't counted, often outweigh it."]}, "run_times": {"this_property": ["r²SCAN single point with electric field gradients, 2 runs (12 atoms): 10 s (400 k-points) and 21 s (840 k-points) on 16 vCPUs (AMD EPYC).", "r²SCAN single point (12 atoms, 400 k-points): 18 s on 16 vCPUs (AMD EPYC).", "Together these used 13 vCPU-minutes."]}}